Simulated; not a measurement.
{"property": "migration barrier, by several methods", "host": "Y2O3", "host_structure": "bixbyite", "defect": "interstitial Cu", "charge": 1, "unpaired_electrons": 0, "definition": "The highest point of the lowest path that was found on which the guest can travel without end in at least one direction, counted from the defect's lowest form (a form is a relaxed local minimum), at a fixed charge and spin. As for diffusion in equilibrium, the path needn't pass through that form, though a guest that starts there has to get out of it first. The guest may take a host atom's site while that atom stays beside it (within 3.3 Å for the lowest form, unless the path has a lower one, and about 4.7 Å on the way, or 0.3 Å more in the larger cell). It leaves out the energy to form the defect, and any trapping at others. That path is r²SCAN's, for travel in all three dimensions. A rough first look in r²SCAN tried the charges +2, +1 and 0. This one was taken as the lowest of those over part of the gap. It needn't be the stable one at a given Fermi level.", "in_every_method": "The structures are r²SCAN's, in fixed supercells on the host's r²SCAN lattice, and the other methods' values are at those. A method shares the doubts of those that it builds on. There is no zero-point, thermal or spin–orbit term, and the two functionals have no added dispersion term. The values are for supercells with no spin polarisation, and a state with opposite moments on two parts of the defect can be lower. A charged cell has a uniform background, and no correction, which would nearly cancel in a barrier.", "check_against_measurements": "The only measured barriers of interstitials in oxides were of H, Li and He in TiO₂, SnO₂ and In₂O₃. The methods agreed far better with each other than with those. The search can miss a lower form or path, which no later method would mend, and a measured barrier can include trapping or be along a harder direction.", "methods": [{"method": "r²SCAN", "program": "dft", "how": "Plane-wave PAW DFT, on the host's r²SCAN lattice, with the supercell fixed and all atoms free. Forms were relaxed from many starts and joined by climbing-image elastic bands, in r²SCAN at 420 eV, in 80 sites with one mean-value k-point. The search then went on from its low forms and hops in 320 sites with the Γ point. In all it took 75 relaxations and 36 bands in r²SCAN. r²SCAN's barrier is from single points on the deciding structures, at 520 eV with one mean-value k-point. Those runs were made earlier, and aren't among the times below.", "known_error": "It missed 5 measured barriers in oxides by 0.42 eV on average (at worst 1.16 too low).", "doubts": ["Some of these results are doubtful; see the notes after them."], "barrier_eV": 0.83, "notes_on_the_results": {"doubts": ["The test that the top is a first-order saddle didn't settle."]}}, {"method": "HSE06", "program": "dft", "how": "r²SCAN's value, plus the change from r²SCAN to HSE06 in self-consistent single points, in 80 sites at 520 eV with one mean-value k-point.", "known_error": "It missed 5 measured barriers in oxides by 0.44 eV on average (at worst 1.17 too low).", "barrier_eV": 0.79}, {"method": "RPA+ on r²SCAN's orbitals", "program": "dft", "how": "r²SCAN's value, plus the change from r²SCAN to exact exchange with random-phase correlation and a local short-range correction, evaluated once on r²SCAN's orbitals. That is for the whole cell of 80 sites at 500 eV, without the cores' correlation, at the one k-point (½, ½, 0).", "known_error": "It missed 5 measured barriers in oxides by 0.47 eV on average (at worst 1.16 too low). Another k-point moved its change by up to 0.24 eV in a test with a small gap, and by 0.03 or less in four others.", "barrier_eV": 0.7, "each_run_with_its_scf": ["16.5 minutes on 32 vCPUs, with 19 GiB", "17.4 minutes on 32 vCPUs, with 19 GiB"]}, {"method": "RPA+ on HSE06's orbitals", "program": "dft", "how": "HSE06's value, plus the change from HSE06 to exact exchange with random-phase correlation and a local short-range correction, evaluated once on HSE06's orbitals. That is for the whole cell of 80 sites at 500 eV, without the cores' correlation, at the one k-point (½, ½, 0).", "known_error": "It missed 5 measured barriers in oxides by 0.47 eV on average (at worst 1.16 too low). Other k-points moved its change by up to 0.05 eV in five hops in Si and Ge.", "barrier_eV": 0.7, "each_run_with_its_scf": ["21.5 minutes on 32 vCPUs, with 22 GiB", "20.7 minutes on 32 vCPUs, with 22 GiB"]}, {"method": "CCSD(T) embedded in RPA+", "program": "dft", "how": "The value in RPA+ on HSE06's orbitals, plus the change when coupled cluster with singles, doubles and perturbative triples replaces it for 58 electrons on and around 1 Cu, 4 O and 1 Y, in the same cell and at the same k-point. It keeps about 8 to 11 virtual natural orbitals for each occupied one, with an MP2 correction for more. The rest of the crystal stays in RPA+.", "known_error": "It missed 5 measured barriers in oxides by 0.46 eV on average (at worst 1.13 too low). A larger region or more virtual orbitals moved it by up to 0.03 eV in five simple closed-shell hops.", "barrier_eV": 0.81, "each_run_with_its_scf_and_rpa": ["53.5 minutes on 32 vCPUs, with 36 GiB", "51.4 minutes on 32 vCPUs, with 36 GiB"]}], "warnings_in_those_runs": {"correlation_precision": "With these settings, the correlated method runs partly below double precision."}, "structures": {"about": "r²SCAN's places in the smaller cell, in Å, of the atoms near the change, at the minimum and then at the saddle, where like atoms are paired by nearness. The saddle needn't lie beside the minimum, so the arrows needn't show a single hop, and an atom's periodic image may be nearer to the guest than the place that is shown. A star marks CCSD(T)'s region.", "unit_cell_ang": [[10.609, 0.0, 0.0], [0.0, 10.609, 0.0], [0.0, 0.0, 10.609]], "supercell_ang": [[0.0, 10.609, 0.0], [10.609, 0.0, 0.0], [0.0, 0.0, -10.609]], "atoms": ["Cu* 0.00 0.00 0.00 → 0.85 0.74 -1.12", "O* -1.40 0.98 -0.84 → -1.28 0.91 -0.89", "O* 0.73 0.97 1.49 → 0.72 0.95 1.44", "O* 1.09 -1.37 -0.92 → 1.12 -1.38 -0.99", "O* 1.01 1.05 -3.39 → 1.01 1.01 -3.27", "Y* -0.43 -0.50 -2.53 → -0.58 -0.67 -2.58", "O 3.51 0.60 -0.93 → 3.44 0.62 -0.94", "O 1.04 3.42 -1.29 → 1.05 3.35 -1.27", "Y 2.49 -0.46 0.73 → 2.39 -0.47 0.75", "Y -0.34 2.71 0.33 → -0.37 2.65 0.38", "Y 2.64 2.21 -2.31 → 2.73 2.28 -2.37", "O -1.80 -1.45 1.60 → -1.81 -1.46 1.61", "Y -0.35 -2.78 0.34 → -0.33 -2.72 0.34", "O -1.72 -1.93 -1.29 → -1.76 -1.98 -1.26", "O 1.08 -1.93 1.93 → 1.07 -1.92 1.94", "Y -3.04 -0.45 -0.02 → -2.98 -0.43 -0.01", "Y -0.31 -0.46 3.03 → -0.32 -0.42 2.99"]}, "run_times": ["r²SCAN single point, in the DFT code, 2 runs (81 atoms): 11 s each on 16 vCPUs (AMD EPYC).", "HSE06 single point, in the DFT code, 2 runs (81 atoms): 48 to 49 s each on 16 vCPUs (AMD EPYC).", "RPA+ single point on r²SCAN's orbitals, in the DFT code, 2 runs (81 atoms): 993 to 1,042 s each on 32 vCPUs (AMD EPYC).", "RPA+ single point on HSE06's orbitals, in the DFT code, 2 runs (81 atoms): 1,242 to 1,292 s each on 32 vCPUs (AMD EPYC).", "CCSD(T) within RPA+ single point on HSE06's orbitals, in the DFT code, 2 runs (81 atoms): 3,087 to 3,213 s each on 32 vCPUs (AMD EPYC)."]}